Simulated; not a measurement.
{"formula": "NiSbO4", "space_group": "Imma", "property": "effective masses", "method": {"name": "r²SCAN+U without spin–orbit coupling or phonons, as the bare bands' conductivity masses, averaged over each edge's carriers at 300 K", "program": "The DFT code and BoltzTraP2 26.3.1"}, "notes": ["A carrier's mass is the harmonic mean over directions.", "The distance to the next band is the least at one k-point, among the states within 0.1 eV of the edge.", "A density-of-states mass is that of one band with both spins which would hold as many carriers.", "The moments are held in their order, which a real crystal may have lost at 300 K. Another order, even of nearly the same energy, can halve or double a heavy mass.", "These masses can depend strongly on the U, and with the same U two codes differed by a quarter in one of our tests. Real carriers in such a crystal may hop as small polarons, which are left out.", "Coordinates of k are in the reciprocal axes of the conventional cell.", "The remaining notes are on the crystal's structure and ground state.", "In our tests on oxides, the gap in r²SCAN with a U missed measured ones by 0.5 eV on average, and was about as often too wide as too narrow.", "r²SCAN+U can choose the wrong magnetic order, or give one to a crystal that really has none."], "caution": "Some of these results are doubtful; see the notes after them.", "values": {"electron_mass_mₑ": 3.0, "electron_masses_by_direction_mₑ": {"along a": 1.4, "along b": 6.6, "along c": 8.0}, "electron_density_of_states_mass_mₑ": 5.4, "effective_density_of_conduction_states_at_300_K_per_cm3": 3.2e+20, "conduction_bottom_at": "near k = (0.46, 0.46, 0.56)", "distance_to_the_next_conduction_band_of_its_spin_eV": 0.0, "distance_to_the_conduction_bottom_of_the_other_spin_eV": 1.52, "hole_mass_mₑ": 1.9, "hole_masses_by_direction_mₑ": {"along c": 1.1, "along b": 2.8, "along a": 3.2}, "hole_density_of_states_mass_mₑ": 1.3, "effective_density_of_valence_states_at_300_K_per_cm3": 3.7e+19, "valence_top_at": "Γ", "distance_to_the_next_valence_band_of_its_spin_eV": 0.05, "distance_to_the_valence_top_of_the_other_spin_eV": 0.65}, "structure": {"cell": {"a": 5.614, "b": 6.069, "c": 8.761}, "sites": [["Ni", "4c", 0.25, 0.25, 0.25], ["Sb", "4a", 0, 0, 0], ["O", "8h", 0, 0.0415, 0.2285], ["O", "8i", 0.234, 0.25, 0.0035]], "relaxed_in": "r²SCAN+U (U = 2.4 eV on Ni)", "starting_structure": "a calculated one from the Alexandria database"}, "ground_state": {"method": "r²SCAN+U", "program": "dft", "energy_above_hull_meV_per_atom": 216, "magnetic_order": "ferromagnetic"}, "notes_on_the_results": {"notes": ["The gap of these bands, 0.76 eV, is well under HSE06's, 2.31, but HSE06 can overstate the gaps of such compounds, so either may be the nearer.", "The remaining notes are on the crystal's structure and ground state.", "Another structure of this formula, one from Alexandria in space group I4_1md, lies 149 meV per atom below the crystal."], "on_the_method": {"known_error": "We have no test on magnets or on bands as narrow as its electrons', whose masses depend strongly on the functional and the U, and whose real carriers often hop as small polarons."}}, "run_times": {"this_property": ["r²SCAN+U single point with band energies, 7 runs (12 atoms, 320 k-points, spin-polarised): from 5 s (bands at 1 k-point) to 33 s (bands at 256 k-points) on 16 vCPUs, summing to 1.8 min.", "BoltzTraP2, band interpolation and Boltzmann transport (12 atoms, 4 bands, 592 irreducible k-points): 39 s on 4 vCPUs (Intel Xeon).", "Together these used 31 vCPU-minutes."]}}